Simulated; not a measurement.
{"formula": "SrYPt2", "space_group": "P4/mmm", "property": "relaxed structure and formation energy", "method": {"name": "r²SCAN", "program": "our DFT code", "known_error": "On alloys and other crystals with few anions or none in our tests, it missed measured formation enthalpies by 0.05 eV per atom and volumes by 1.5% on average. Its competing phases and elements may have used any of our builds. Put on one zero, their energies agreed within 0.13 meV per atom in nine of ten, but about one magnetic run in fifty ended in another state."}, "notes": ["A learned potential took the relaxation's first steps, and DFT finished it. No distortion of lower symmetry was looked for, except any that an order of spins or orbitals brings, so the crystal may be unstable against one.", "The values with spin–orbit coupling rest on a further run, with no atom moved. All the others leave it out. In our tests on six compounds, our DFT code and VASP differed by 0.01 eV per atom on average in the coupling's effect on the formation energy.", "The hull is built from a list of measured and predicted phases of these elements, in the same method. Most of those were relaxed by a learned potential and then loosely by DFT, which in a few left the potential's cell as it was.", "In our tests the cohesive energies of 22 transition metals missed by 0.4 eV per atom on average, and a compound carries its elements' errors in proportion.", "The states at the Fermi level are averaged over about 0.1 eV.", "The formation energy is relative to fcc Sr (ferromagnetic in r²SCAN, unlike the real metal; the moments lower that metal by about 8 meV per Sr atom), hcp Y (ferromagnetic in r²SCAN, unlike the real metal; the moments lower that metal by about 40 meV per Y atom) and fcc Pt."], "structure": {"cell": {"a": 3.546, "c": 7.288}, "sites": [["Sr", "1a", 0, 0, 0], ["Y", "1b", 0, 0, 0.5], ["Pt", "2h", 0.5, 0.5, 0.2875]], "relaxed_in": "r²SCAN", "before_relaxation": {"source": "a calculated one from the Alexandria database", "space_group": "P4/mmm", "cell": {"a": 3.555, "c": 7.367}, "sites": [["Sr", "1a", 0, 0, 0], ["Y", "1b", 0, 0, 0.5], ["Pt", "2h", 0.5, 0.5, 0.2856]]}}, "values": {"formation_energy_eV_per_atom": -1.086, "energy_above_hull_meV_per_atom": 41, "cohesive_energy_eV_per_atom": 5.4, "band_gap_eV": 0.0, "states_at_fermi_level_per_eV_per_atom": 0.45, "unenhanced_sommerfeld_coefficient_mJ_per_K2_per_mol_of_atoms": 1.07, "density_g_per_cm3": 10.27, "volume_Å3_per_atom": 22.91, "magnetic_order": "none", "formation_energy_with_spin_orbit_eV_per_atom": -1.031, "band_gap_with_spin_orbit_eV": 0.0, "states_at_fermi_level_with_spin_orbit_per_eV_per_atom": 0.45, "dimensions_of_bonding": 3, "is_polar": false, "nearest_neighbours_Å": {"Y–Pt": 2.95, "Sr–Pt": 3.27}, "neighbours": {"Sr": "8 Pt at 3.27 Å, 4 Sr at 3.55 Å and 2 Y at 3.64 Å", "Y": "8 Pt at 2.95 Å, 4 Y at 3.55 Å and 2 Sr at 3.64 Å", "Pt": "4 Y at 2.95 Å, 5 Pt (1 at 3.10 and 4 at 3.55 Å) and 4 Sr at 3.27 Å"}, "lowest_mixture_of_other_formulas": [{"formula": "SrPt", "space_group": "P6_3/mmc", "share_of_atoms": 0.5, "formation_energy_eV_per_atom": -0.902, "structure_is_by_analogy": true}, {"formula": "YPt", "space_group": "Pnma", "share_of_atoms": 0.5, "formation_energy_eV_per_atom": -1.351, "structure_is_from": "the Materials Project"}], "energy_above_that_mixture_meV_per_atom": 41}, "notes_on_the_results": {"notes": ["Another structure of this formula, one built by analogy with a form of LuYPt₂, in space group Pmn2_1, lies 34 meV per atom below the crystal. That structure has a formation energy of −1.119 eV per atom and 24.3 Å³ per atom, and is listed with 8 atoms in its primitive cell. On its own mesh of k-points, that structure's gap is zero in r²SCAN.", "No lower state came from starting with parallel spins."]}, "run_times": {"relaxation_and_ground_state": ["The learned potential PET-MAD, first guess at the structure, which DFT may not use (4 atoms): 12 s on 4 vCPUs (AMD EPYC).", "Our DFT code, r²SCAN single point, 4 runs (4 atoms): from 6 s (100 k-points, spin-polarised) to 9 s (384 k-points, spin-polarised, light settings) on 4 vCPUs (AMD EPYC), summing to 29 s.", "Our DFT code, r²SCAN relaxation (4 atoms, 432 k-points, 4 steps): 10 s on 4 vCPUs (AMD EPYC).", "Our DFT code, r²SCAN relaxation (4 atoms, 2,366 k-points, 4 steps): 10 s on 16 vCPUs (AMD EPYC).", "Our DFT code, r²SCAN single point with band energies (4 atoms, 486 k-points, bands at 234 k-points): 17 s on 4 vCPUs (AMD EPYC).", "Our DFT code, r²SCAN single point with density of states (4 atoms, 1,600 k-points): 16 s on 4 vCPUs (AMD EPYC).", "Our DFT code, r²SCAN+SOC single point with density of states (4 atoms, 1,600 k-points): 11 s on 16 vCPUs (AMD EPYC).", "Together these used 11 vCPU-minutes."]}}